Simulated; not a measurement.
{"formula": "Zr4AuZn3", "space_group": "Pmm2", "property": "relaxed structure and formation energy", "method": {"name": "r²SCAN", "program": "our DFT code", "known_error": "On alloys and other crystals with few anions or none in our tests, it missed measured formation enthalpies by 0.05 eV per atom and volumes by 1.5% on average. Its competing phases and elements may have used any of our builds. Put on one zero, their energies agreed within 0.13 meV per atom in nine of ten, but about one magnetic run in fifty ended in another state."}, "notes": ["A learned potential took the relaxation's first steps, and DFT finished it. No distortion of lower symmetry was looked for, except any that an order of spins or orbitals brings, so the crystal may be unstable against one.", "The values with spin–orbit coupling rest on a further run, with no atom moved and the spins started along c. All the others leave it out. In our tests on six compounds, our DFT code and VASP differed by 0.01 eV per atom on average in the coupling's effect on the formation energy.", "The hull is built from a list of measured and predicted phases of these elements, in the same method. Most of those were relaxed by a learned potential and then loosely by DFT, which in a few left the potential's cell as it was.", "In our tests the cohesive energies of 22 transition metals missed by 0.4 eV per atom on average, and a compound carries its elements' errors in proportion.", "The states at the Fermi level are averaged over about 0.1 eV.", "A label such as Zr1 counts that element's sites, in the structure's order.", "The formation energy is relative to ω-Zr (lower in r²SCAN than its usual form), fcc Au and hcp Zn.", "Our list of phases has no other structure of this formula, so none was compared."], "caution": "Some of these results are doubtful; see the notes after them.", "values": {"formation_energy_eV_per_atom": -0.341, "energy_above_hull_meV_per_atom": 51, "cohesive_energy_eV_per_atom": 4.17, "band_gap_eV": 0.0, "states_at_fermi_level_per_eV_per_atom": 0.83, "unenhanced_sommerfeld_coefficient_mJ_per_K2_per_mol_of_atoms": 1.95, "density_g_per_cm3": 8.2, "volume_Å3_per_atom": 19.19, "magnetic_order": "antiferromagnetic", "kind_of_order_is_decided_in_this_method": false, "net_moment_μB_per_formula_unit": 0.0, "formation_energy_with_spin_orbit_eV_per_atom": -0.356, "band_gap_with_spin_orbit_eV": 0.0, "states_at_fermi_level_with_spin_orbit_per_eV_per_atom": 0.85, "dimensions_of_bonding": 3, "is_polar": true, "nearest_neighbours_Å": {"Zn–Zn": 2.59, "Au–Zn": 2.64, "Zr–Zn": 2.85, "Zr–Au": 2.88}, "neighbours": {"Zr1": "6 Zn (4 at 2.85 and 2 at 2.96 Å), 1 Au at 2.98 Å and 6 Zr (4 at 3.34 and 2 at 3.37 Å)", "Zr2": "7 Zn (5 at 2.86 and 2 at 2.99 Å) and 6 Zr (4 at 3.31 and 2 at 3.37 Å)", "Zr3": "5 Zn (4 at 2.85 and 1 at 2.89 Å), 2 Au at 3.04 Å and 6 Zr (4 at 3.31 and 2 at 3.37 Å)", "Zr4": "4 Au at 2.88 Å, 3 Zn (1 at 2.89 and 2 at 3.11 Å) and 6 Zr (4 at 3.34 and 2 at 3.37 Å)", "Au": "2 Zn at 2.64 Å, 7 Zr (4 at 2.88, 1 at 2.98 and 2 at 3.04 Å) and 2 Au at 3.37 Å", "Zn1": "2 Au at 2.64 Å and 7 Zr (4 at 2.85, 1 at 2.86 and 2 at 3.11 Å)", "Zn2 and Zn3": "2 Zn at 2.59 Å (109° apart) and 7 Zr at 2.85 to 2.99 Å"}, "lowest_mixture_of_other_formulas": [{"formula": "ZrZn", "space_group": "Pm-3m", "share_of_atoms": 0.75, "formation_energy_eV_per_atom": -0.322, "structure_is_from": "the Materials Project"}, {"formula": "ZrAu", "space_group": "P4/nmm", "share_of_atoms": 0.25, "formation_energy_eV_per_atom": -0.599, "structure_is_by_analogy": true}], "energy_above_that_mixture_meV_per_atom": 51}, "structure": {"cell": {"a": 3.369, "b": 4.204, "c": 10.838}, "sites": [["Zr", "1a", 0, 0, 0], ["Zr", "1b", 0, 0.5, 0.3138], ["Zr", "1c", 0.5, 0, 0.4912], ["Zr", "1d", 0.5, 0.5, 0.8186], ["Au", "1a", 0, 0, 0.7246], ["Zn", "1b", 0, 0.5, 0.5778], ["Zn", "1c", 0.5, 0, 0.2247], ["Zn", "1d", 0.5, 0.5, 0.0854]], "relaxed_in": "r²SCAN", "before_relaxation": {"source": "a calculated one from the Alexandria database", "space_group": "Pmm2", "cell": {"a": 3.337, "b": 4.244, "c": 11.003}, "sites": [["Zr", "1a", 0, 0, 0], ["Zr", "1b", 0, 0.5, 0.3206], ["Zr", "1c", 0.5, 0, 0.4908], ["Zr", "1d", 0.5, 0.5, 0.8274], ["Au", "1a", 0, 0, 0.7265], ["Zn", "1b", 0, 0.5, 0.5816], ["Zn", "1c", 0.5, 0, 0.2276], ["Zn", "1d", 0.5, 0.5, 0.09]]}}, "notes_on_the_results": {"notes": ["The magnetic order is undecided, since the lowest states are too close to rank with confidence. DFT often gives a metal weak moments that the real one lacks, so this one's may not be real.", "Spin–orbit coupling takes its largest spin moment from 0.22 to 0.15 μB."]}, "run_times": {"relaxation_and_ground_state": ["The learned potential PET-MAD, first guess at the structure, which DFT may not use (8 atoms): 17 s on 4 vCPUs (AMD EPYC).", "Our DFT code, r²SCAN single point, 7 runs (8 atoms): from 12 s (240 k-points, light settings) to 66 s (288 k-points, spin-polarised, light settings) on 4 vCPUs (AMD EPYC), summing to 5.0 min.", "Our DFT code, r²SCAN single point, 8 runs (spin-polarised): from 32 s (16 atoms, 112 k-points, light settings) to 1.9 min (16 atoms, 120 k-points, light settings) on 16 vCPUs, summing to 6.9 min.", "Our DFT code, r²SCAN relaxation (8 atoms, 252 k-points, spin-polarised, 4 steps): 29 s on 16 vCPUs (AMD EPYC).", "Our DFT code, r²SCAN single point with band energies (16 atoms, 324 k-points, bands at 149 k-points, spin-polarised): 1.8 min on 16 vCPUs (AMD EPYC).", "Our DFT code, r²SCAN single point with density of states (16 atoms, 70 k-points, 560-point k-mesh for the density of states, spin-polarised): 47 s on 16 vCPUs (AMD EPYC).", "Our DFT code, r²SCAN+SOC single point with density of states (16 atoms, 70 k-points, 560-point k-mesh for the density of states): 2.0 min on 16 vCPUs (AMD EPYC).", "Together these used 3.6 vCPU-hours."]}}